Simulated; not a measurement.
{"title": "First ligand exchange, on α-cristobalite SiO₂(101) with 4.9 NH₂ per nm²: BCl₃ binds at N–H and loses Cl as HCl", "sort": "first ligand exchange", "process": "Steps of this sort occur in a precursor's half-cycle of atomic layer deposition. These molecules and this surface are one of many combinations that were calculated for comparison, and need not be a working process.", "equation": "N–H* + BCl₃ → N–BCl₂* + HCl", "notation": "A star marks what is bound to the surface.", "surface": "α-cristobalite SiO₂(101) with 4.9 NH₂ per nm²", "molecules": ["BCl₃, boron trichloride", "HCl, hydrogen chloride"], "series": [{"series": "on several surfaces: BCl₃ binds at X–H and loses Cl as HCl", "what_changes": "the surface", "here": "α-cristobalite SiO₂(101) with 4.9 NH₂ per nm²"}, {"series": "on α-cristobalite SiO₂(101) with 4.9 NH₂ per nm²: MCl₃ binds at N–H and loses Cl as HCl", "what_changes": "the central atom M", "here": "B"}], "method": {"slab": "The slab was cut from the bulk crystal, with two sheets of tetrahedra. Its lowest layers are held at the bulk's places, and their cut bonds are capped with H. Its top was annealed with the learned potential PET-MAD-S 1.6, and r²SCAN+rVV10 then chose among several forms. The cell has r²SCAN+rVV10's own lattice constants. Its top sheet keeps the crystal's tilts. In r²SCAN+rVV10 another pattern of tilts is lower, by 9 meV for each NH₂. For this record DFT relaxed all but the 40 held atoms of the slab's 120 (Si₃₂N₈H₂₄O₅₆), in a periodic cell of 12.86 by 12.86 Å at 99° (1.63 nm²) that is 25 Å high. Any DFT that went into making the slab beforehand, as for its lattice constants, was done in our DFT code, another plane-wave PAW code.", "dft": "Plane-wave PAW DFT in VASP 6.6.1, with a cutoff of 500 eV, the Γ point alone, Gaussian smearing of 0.01 eV and a dipole correction. Each gas is one molecule in a box, at the same cutoff. The PAW datasets are VASP's B_GW, Cl_h, H_GW, N_GW_new, O_GW_new and Si, whose projectors are applied in real space on slabs. Structures were converged on r²SCAN+rVV10's own forces, to 0.03 eV/Å unless a doubt says otherwise, by our optimiser, in which a learned potential only chooses the next point. Each energy is then a single point from a fresh start, with its total moment held at a whole number. Where a closed shell on a slab had orbitals that polarise easily, or a narrow gap, a start with opposed moments was tried too, and a triplet if that won, if the gap was narrow or, in r²SCAN+rVV10, if one atom had filled and empty levels close together. A molecule with a small gap was tried at other total moments. Other methods began from r²SCAN+rVV10's moments, and on a slab kept an open shell's total. The lowest state is given, and that search can miss a lower one. The values in HSE06-D3(BJ), rev-vdW-DF2 and RPBE are such single points on r²SCAN+rVV10's structures, and not those methods' own minima or saddles. RPBE has no dispersion term, so can put a state that dispersion binds, as it does a large adsorbed molecule, far too high. Short launches in RPBE start each run, seed its spins, and print the charges of r²SCAN+rVV10's orbitals, which they then hold still. Their energies and forces, of which VASP can warn, aren't used.", "search": "Paths were searched with the potential PET-MAD (PET-MAD-S 1.6, learned from r²SCAN without spin), with D3(BJ) added. From 12 choices of reacting atoms it relaxed 224 poses with the bonds half made, tried to climb from 32 of them to saddles, and drove the bonds from 20 other starts, and found 51 paths, repeats included. The choices were of these sorts: at an NH₂ bonded to one Si, with that group's own hydrogen; at an NH₂ bonded to one Si, with the proton brought to an NH₂ bonded to one Si. A second learned potential made 169 further searches for saddles and relaxed 200 poses of the adsorbed gas. 8 of the lowest paths were then tried in DFT. The record gives one that runs downhill from the gas if there is one, and otherwise the lowest, preferring those without side reactions. Each saddle has a negative curvature in DFT, and was followed down on both sides. A lower path, or another reaction altogether, may exist. Any barrier between the gas and the path's start wasn't searched for in DFT.", "clusters": "A value “on a cluster” is the slab's in HSE06-D3(BJ), plus the named method's less HSE06-D3(BJ)'s on H10BCl3N2Si2, which is cut from each structure around the reacting atoms, with H on its 6 cut bonds. A gas is its own cluster. Those runs are PySCF's, all-electron and scalar-relativistic (X2C), with density fitting and no counterpoise correction. The functionals are in x2c-TZVPPall with added diffuse functions, and the VV10 and rVV10 terms are evaluated on densities that were converged without them. CCSD(T) is on restricted Hartree–Fock orbitals in x2c-TZVPPall, with a frozen core, and without the empty natural orbitals that MP2 and HSE06 hardly fill. MP2 adds those orbitals and the step to x2c-QZVPPall with diffuse functions, without extrapolating. Whatever the cluster leaves out, such as most of a molecule's binding by dispersion, stays the hybrid's. As a test of the cut, the change from r²SCAN+rVV10 to HSE06-D3(BJ) in the barrier differs by 0.02 eV between cluster and slab, or 3% of that value. In six other cases, ωB97M-V's values on a cluster lay a mean 0.07 eV (6%) from its values on the whole slab in our DFT code, mostly binding more, and 0.19 eV (25%) for one adsorption.", "zero_point_terms": "They are harmonic, from the vibrations of 12 atoms at and around the reacting bonds, with all the others held. Each is for r²SCAN+rVV10's own states, and needn't suit a method whose value is between others. DFT's are from central differences of 0.03 Å, which soften the turning of an X–H, so that a free H₂'s or HF's reads up to about 200i cm⁻¹. "}, "known_errors": ["This sort of step missed our check against measurements. Against 4 measured apparent activation energies, of silanes with silica's OH and of water with Al–CH₃, with zero-point terms added, r²SCAN+rVV10 was off by 0.27 eV on average (31% of their mean size), and too low in 2. On the same structures the error was 0.26 eV (30%) in HSE06-D3(BJ), 0.28 eV (33%) in rev-vdW-DF2, 0.48 eV (56%) in RPBE. Of 5 differences over 0.3 eV between those cases, r²SCAN+rVV10 had the right sign in 3, and was off by 0.45 eV (55%) on average. One reference was measured in supercritical CO₂, and one is our slope through two measured rates. No barrier of a metal precursor, or on a nitride, was checked. As a rough test of energies, one molecule's ligand exchanges in r²SCAN+rVV10 released this share of a whole cycle's measured heat, which includes the film's condensation: 72% for Al₂O₃. These checks, and any counts of repeated searches, are from calculations in our DFT code, another code. On our DFT code's structures for 81 cases, VASP's barriers and energies differed from that code's by a mean 0.016 eV in r²SCAN+rVV10 (1.4% of their mean size), by 0.009 eV or less in HSE06-D3(BJ) and RPBE (under 1%), and by 0.031 eV in rev-vdW-DF2 (3%). In the 38 quickest of 64 cases that were repeated whole, r²SCAN+rVV10's values differed by a median 0.013 eV (1%). But three of those searches ended with another path or site, and had values up to fourfold, or 1.5 eV, apart.", "In 97 random steps of this kind, searched with one potential, a second search with twice the tries found a path more than 0.1 eV lower, or one with no barrier, in 16, where barriers averaged 0.9 eV. Three slower ones hadn't ended, and neither search can find a mechanism that wasn't among its routes.", "In our DFT code, a finer k-mesh moved barriers and reaction energies by under 0.01 eV on average (under 1%), and by 0.17 eV at most.", "Energies are electronic ones, extrapolated to no smearing, with no zero-point, thermal or entropy terms and no spin–orbit coupling. They hold for this slab and coverage, and the slab's size wasn't varied for this case."], "reacting_bonds": {"site_and_mechanism": "at an NH₂ bonded to one Si, with the proton brought to an NH₂ bonded to one Si", "bonds_to_form": ["B121–N112"], "bonds_to_break": ["N112–H120", "B121–Cl123"], "pairs_that_the_search_drew_together": ["H120–Cl123", "H120–N99"]}, "outcome": "Two saddles were found on the path. The path's largest rise is from the path's start to the products apart.", "values": [{"quantity": "barrier", "definition": "The energy of saddle 2 less that of the path's start. It's the path's largest rise from a minimum to a later saddle.", "eV": {"r²SCAN+rVV10": 0.62, "CCSD(T) on a cluster": 0.81, "HSE06-D3(BJ)": 0.69, "rev-vdW-DF2": 0.63, "RPBE": 0.61, "ωB97M-V on a cluster": 0.75}, "agreement": "The slab's 3 methods with dispersion span 0.07 eV, or 11% of r²SCAN+rVV10's value.", "zero_point_term_to_add_eV": {"r²SCAN+rVV10": -0.05}}, {"quantity": "saddle's energy from the gas", "definition": "The energy of saddle 2 less that of the reactants apart. It's negative where the saddle lies below the gas's level.", "eV": {"r²SCAN+rVV10": -0.98, "CCSD(T) on a cluster": -0.86, "HSE06-D3(BJ)": -1.03, "rev-vdW-DF2": -0.9, "RPBE": -0.09, "ωB97M-V on a cluster": -0.93}, "agreement": "The slab's 3 methods with dispersion agree on the sign, and span 0.13 eV, or 13% of r²SCAN+rVV10's value. RPBE, without dispersion, has the same sign as r²SCAN+rVV10.", "zero_point_term_to_add_eV": {"r²SCAN+rVV10": 0.05}}, {"quantity": "reverse barrier", "definition": "The energy of saddle 2 less that of the path's end. It's the largest such rise on the way back from the path's end.", "eV": {"r²SCAN+rVV10": 0.2, "CCSD(T) on a cluster": 0.21, "HSE06-D3(BJ)": 0.2, "rev-vdW-DF2": 0.17, "RPBE": 0.28, "ωB97M-V on a cluster": 0.18}, "agreement": "The slab's 3 methods with dispersion span 0.03 eV, or 15% of r²SCAN+rVV10's value.", "zero_point_term_to_add_eV": {"r²SCAN+rVV10": 0.02}}, {"quantity": "largest rise", "definition": "Each method's own largest rise from one state to a later one, between the reactants and the products, among the states that it calculated. In r²SCAN+rVV10 it's from the path's start to the products apart.", "eV": {"r²SCAN+rVV10": 1.01, "CCSD(T) on a cluster": 0.98, "HSE06-D3(BJ)": 1.06, "rev-vdW-DF2": 1.0, "RPBE": 0.61, "ωB97M-V on a cluster": 0.99}, "agreement": "The slab's 3 methods with dispersion span 0.06 eV, or 6% of r²SCAN+rVV10's value.", "zero_point_term_to_add_eV": {"r²SCAN+rVV10": -0.19}}, {"quantity": "adsorption energy", "definition": "The energy of the path's start less that of the reactants apart. It's negative where the gas binds. In that state N112–B121 formed already, though none of the step's bonds has parted. Only places near the reacting sites were searched.", "eV": {"r²SCAN+rVV10": -1.6, "CCSD(T) on a cluster": -1.67, "HSE06-D3(BJ)": -1.72, "rev-vdW-DF2": -1.54, "RPBE": -0.69, "ωB97M-V on a cluster": -1.67}, "agreement": "The slab's 3 methods with dispersion agree on the sign, and span 0.18 eV, or 11% of r²SCAN+rVV10's value. RPBE, without dispersion, has the same sign as r²SCAN+rVV10.", "zero_point_term_to_add_eV": {"r²SCAN+rVV10": 0.1}}, {"quantity": "reaction energy", "definition": "The energy of the products apart less that of the reactants apart. It's negative where the step releases energy. The surface after was relaxed from this path's end, and may not be in its lowest form.", "eV": {"CCSD(T) on a cluster": -0.69, "HSE06-D3(BJ)": -0.65, "rev-vdW-DF2": -0.54, "RPBE": -0.2, "ωB97M-V on a cluster": -0.69}, "zero_point_term_to_add_eV": {"r²SCAN+rVV10": -0.09}}, {"quantity": "reaction energy to the lowest product found", "definition": "The same equation's energy, to the lowest product of a separate search over sites and conformers, which a learned potential proposed and DFT relaxed. No path to that product was calculated. This case's series take this value. Its route or site, before it relaxed: at an NH₂ bonded to one Si, with that group's own hydrogen. In it N112 is bonded to H116, B121 and Si84; B121 is bonded to N112, Cl124 and Cl122.", "eV": {"r²SCAN+rVV10": -0.67, "HSE06-D3(BJ)": -0.73, "rev-vdW-DF2": -0.64, "RPBE": -0.29}, "agreement": "The slab's 3 methods with dispersion agree on the sign, and span 0.09 eV, or 13% of r²SCAN+rVV10's value. RPBE, without dispersion, has the same sign as r²SCAN+rVV10."}, {"quantity": "reaction energy before anything leaves", "definition": "The energy of the path's end less that of the reactants apart. At the path's end the acid is a salt, with its proton on N99, 1.7 Å from the halide.", "eV": {"r²SCAN+rVV10": -1.18, "CCSD(T) on a cluster": -1.06, "HSE06-D3(BJ)": -1.23, "rev-vdW-DF2": -1.08, "RPBE": -0.37, "ωB97M-V on a cluster": -1.11}, "agreement": "The slab's 3 methods with dispersion agree on the sign, and span 0.15 eV, or 13% of r²SCAN+rVV10's value. RPBE, without dispersion, has the same sign as r²SCAN+rVV10.", "zero_point_term_to_add_eV": {"r²SCAN+rVV10": 0.03}}, {"quantity": "desorption energy of what leaves", "definition": "The energy of the products apart less that of the path's end. It includes the surface's relaxation afterwards, and no barrier to it was searched for. At the path's end the acid is a salt, with its proton on N99, 1.7 Å from the halide.", "eV": {"CCSD(T) on a cluster": 0.38, "HSE06-D3(BJ)": 0.58, "rev-vdW-DF2": 0.54, "RPBE": 0.17, "ωB97M-V on a cluster": 0.42}, "zero_point_term_to_add_eV": {"r²SCAN+rVV10": -0.12}}], "rate_constants": {"about": "log₁₀ of rates in s⁻¹ over one saddle at one site, by harmonic transition-state theory. Each takes its method's energies, and r²SCAN+rVV10's quantum vibrations of the atoms that the zero-point terms cover, with those under 50 cm⁻¹ raised to that. The spread is that of the methods with dispersion. It isn't the whole error, since tunnelling, other paths, anharmonic motion and the other atoms' entropy are left out. None is given where a barrier is too low for the theory, or from a molecule that the method binds by under 3kT. They haven't been checked against measurements, and aren't rates of growth or etching.", "tables": [{"of": "From the path's start over saddle 2. The molecule can desorb instead, so this doesn't rank gases by how readily they react. The products lie above this saddle, so the whole step can be far slower.", "rates": [{"celsius": 100, "log10_per_second": {"r²SCAN+rVV10": 5.1, "CCSD(T) on a cluster": 2.5, "HSE06-D3(BJ)": 4.1, "rev-vdW-DF2": 4.9, "RPBE": 5.3, "ωB97M-V on a cluster": 3.4}, "spread_in_decades": 2.6}, {"celsius": 200, "log10_per_second": {"r²SCAN+rVV10": 6.8, "CCSD(T) on a cluster": 4.7, "HSE06-D3(BJ)": 6.0, "rev-vdW-DF2": 6.6, "RPBE": 6.9, "ωB97M-V on a cluster": 5.4}, "spread_in_decades": 2.1}, {"celsius": 300, "log10_per_second": {"r²SCAN+rVV10": 7.9, "CCSD(T) on a cluster": 6.1, "HSE06-D3(BJ)": 7.2, "rev-vdW-DF2": 7.7, "RPBE": 8.0, "ωB97M-V on a cluster": 6.7}, "spread_in_decades": 1.8}, {"celsius": 400, "log10_per_second": {"r²SCAN+rVV10": 8.6, "CCSD(T) on a cluster": 7.2, "HSE06-D3(BJ)": 8.1, "rev-vdW-DF2": 8.5, "RPBE": 8.7, "ωB97M-V on a cluster": 7.7}, "spread_in_decades": 1.4}]}, {"of": "Backwards from the path's end over saddle 2. The molecule can desorb instead, so this doesn't rank gases by how readily they react.", "rates": [{"celsius": 100, "log10_per_second": {"r²SCAN+rVV10": 8.9, "CCSD(T) on a cluster": 8.8, "HSE06-D3(BJ)": 8.8, "rev-vdW-DF2": 9.2, "RPBE": null, "ωB97M-V on a cluster": 9.2}, "spread_in_decades": 0.4}, {"celsius": 200, "log10_per_second": {"r²SCAN+rVV10": 9.6, "CCSD(T) on a cluster": 9.4, "HSE06-D3(BJ)": 9.5, "rev-vdW-DF2": 9.8, "RPBE": null, "ωB97M-V on a cluster": 9.7}, "spread_in_decades": 0.4}, {"celsius": 300, "log10_per_second": {"r²SCAN+rVV10": 10.0, "CCSD(T) on a cluster": 9.9, "HSE06-D3(BJ)": 9.9, "rev-vdW-DF2": 10.2, "RPBE": null, "ωB97M-V on a cluster": 10.1}, "spread_in_decades": 0.3}, {"celsius": 400, "log10_per_second": {"r²SCAN+rVV10": 10.3, "CCSD(T) on a cluster": 10.2, "HSE06-D3(BJ)": 10.2, "rev-vdW-DF2": 10.4, "RPBE": null, "ωB97M-V on a cluster": 10.4}, "spread_in_decades": 0.2}]}]}, "notes": ["Where two minima follow each other on the path, the saddle between them wasn't located. They can differ in conformation or in bonding.", "HSE06-D3(BJ)'s exact exchange is on VASP's coarser grid (PRECFOCK = Fast). "], "states": {"about": "All of these are r²SCAN+rVV10's, unless a key names another method. An atom's number is its place in the cell, and a bonded neighbour is any atom within about 1.3 times the sum of the covalent radii, which at a saddle can be a mere contact. Energies count from the surface before the step, with any arriving gas far away. An imaginary wavenumber is from DFT's curvature along a direction that the optimiser's model gave, so its size is roughly a lower limit. A slab's gap and edges are those of the whole thin slab at its k-points, surface states and underside included, so they aren't the material's own. Where a molecule has no bound empty level, its LUMO is a state of its box. The dipole is the whole cell's, and is positive where its positive end is on top. Bader's charges are from VASP's smooth valence density, in basins that critic2 found, and in tests lay up to 0.23 e from those of our DFT code (about 6% of Si's, and 10% of H's). ", "in_order": [{"state": "the surface before the step", "is": "a minimum", "lengths_Å": {"N112–H120": 1.01, "H120–N99": 4.13}, "stiff_vibrations_per_cm": [1560, 1594, 3431, 3467, 3577, 3614], "bonded_neighbours_Å": {"N99": "H107 1.01, H103 1.02, Si75 1.71", "N112": "H120 1.01, H116 1.02, Si84 1.71", "H120": "N112 1.01"}, "bader_charges_e": {"N99": -1.69, "N112": -1.69, "H120": 0.45}, "gap_eV": {"r²SCAN+rVV10": 5.43, "HSE06-D3(BJ)": 6.05}, "band_edges_from_the_vacuum_eV": {"r²SCAN+rVV10": {"highest_filled": -5.93, "lowest_empty": -0.5}, "HSE06-D3(BJ)": {"highest_filled": -6.7, "lowest_empty": -0.64}}, "dipole_e_Å": 1.29}, {"state": "the arriving gas", "is": "a molecule of BCl₃", "lengths_Å": {"B121–Cl123": 1.74}, "bonded_neighbours_Å": {"B121": "Cl122 1.74, Cl123 1.74, Cl124 1.74", "Cl123": "B121 1.74"}, "bader_charges_e": {"B121": 2.09, "Cl123": -0.7}, "homo_lumo_gap_eV": {"r²SCAN+rVV10": 5.67, "HSE06-D3(BJ)": 6.54}}, {"state": "the path's start", "is": "a minimum", "energy_eV": -1.6, "lengths_Å": {"B121–N112": 1.57, "N112–H120": 1.05, "B121–Cl123": 1.85, "H120–Cl123": 2.99, "H120–N99": 2.02}, "stiff_vibrations_per_cm": [1325, 1595, 1611, 3003, 3141, 3400, 3559], "bonded_neighbours_Å": {"N99": "H107 1.01, H103 1.02, Si75 1.71", "N112": "H116 1.04, H120 1.05, B121 1.57, Si84 1.80", "H120": "N112 1.05", "B121": "N112 1.57, Cl124 1.85, Cl123 1.85, Cl122 1.86", "Cl123": "B121 1.85"}, "bader_charges_e": {"N99": -1.69, "N112": -1.81, "H120": 0.52, "B121": 2.09, "Cl123": -0.73, "sum over the atoms from the gas": -0.09}, "gap_eV": {"r²SCAN+rVV10": 5.57, "HSE06-D3(BJ)": 6.26}, "dipole_e_Å": 0.13}, {"state": "saddle 1", "is": "a saddle", "energy_eV": -1.22, "lengths_Å": {"B121–N112": 1.52, "N112–H120": 1.45, "B121–Cl123": 1.87, "H120–Cl123": 3.12, "H120–N99": 1.22}, "angles_deg": {"H120–N112–B121": 105, "Cl123–B121–N112": 109}, "imaginary_wavenumber_per_cm": 613, "stiff_vibrations_per_cm": [1321, 1562, 1613, 1635, 3208, 3249, 3457], "bonded_neighbours_Å": {"N99": "H107 1.02, H103 1.03, H120 1.22, Si75 1.78", "N112": "H116 1.03, B121 1.52, Si84 1.73", "H120": "N99 1.22", "B121": "N112 1.52, Cl123 1.87, Cl122 1.88, Cl124 1.88", "Cl123": "B121 1.87"}, "bader_charges_e": {"N99": -1.62, "N112": -1.91, "H120": 0.52, "B121": 2.09, "Cl123": -0.73}, "gap_eV": {"r²SCAN+rVV10": 5.24, "HSE06-D3(BJ)": 5.94}, "dipole_e_Å": -0.08}, {"state": "intermediate 1", "is": "a minimum", "energy_eV": -1.24, "lengths_Å": {"B121–N112": 1.5, "N112–H120": 1.73, "B121–Cl123": 1.88, "H120–Cl123": 3.19, "H120–N99": 1.1}}, {"state": "intermediate 2", "is": "a minimum", "energy_eV": -1.24, "lengths_Å": {"B121–N112": 1.5, "N112–H120": 1.73, "B121–Cl123": 1.9, "H120–Cl123": 2.79, "H120–N99": 1.1}}, {"state": "saddle 2", "is": "a saddle", "energy_eV": -0.98, "lengths_Å": {"B121–N112": 1.42, "N112–H120": 3.13, "B121–Cl123": 2.5, "H120–Cl123": 1.83, "H120–N99": 1.11}, "angles_deg": {"H120–N112–B121": 74, "Cl123–B121–N112": 98}, "stiff_vibrations_per_cm": [1398, 1453, 1544, 1608, 2147, 3164, 3357, 3464], "bonded_neighbours_Å": {"N99": "H107 1.02, H103 1.04, H120 1.11, Si75 1.81", "N112": "H116 1.02, B121 1.42, Si84 1.69", "H120": "N99 1.11", "B121": "N112 1.42, Cl124 1.80, Cl122 1.80", "Cl123": "none"}, "bader_charges_e": {"N99": -1.59, "N112": -2.01, "H120": 0.53, "B121": 2.11, "Cl123": -0.69}, "gap_eV": {"r²SCAN+rVV10": 4.84, "HSE06-D3(BJ)": 5.5}, "dipole_e_Å": -0.1}, {"state": "the path's end", "is": "a minimum", "energy_eV": -1.18, "lengths_Å": {"B121–N112": 1.39, "N112–H120": 3.45, "B121–Cl123": 4.19, "H120–Cl123": 1.72, "H120–N99": 1.16}, "stiff_vibrations_per_cm": [1374, 1402, 1425, 1566, 1601, 3304, 3393, 3477], "bonded_neighbours_Å": {"N99": "H107 1.02, H103 1.02, H120 1.16, Si75 1.79", "N112": "H116 1.03, B121 1.39, Si84 1.72", "H120": "N99 1.16", "B121": "N112 1.39, Cl124 1.75, Cl122 1.78", "Cl123": "none"}, "bader_charges_e": {"N99": -1.55, "N112": -2.01, "H120": 0.51, "B121": 2.13, "Cl123": -0.74}, "gap_eV": {"r²SCAN+rVV10": 4.72, "HSE06-D3(BJ)": 5.37}, "dipole_e_Å": 0.09}, {"state": "the surface after the step", "is": "a minimum", "lengths_Å": {"B121–N112": 1.38}, "stiff_vibrations_per_cm": [1305, 1434, 1584, 3319, 3473, 3619], "bonded_neighbours_Å": {"N99": "H103 1.01, H107 1.02, Si75 1.69", "N112": "H116 1.03, B121 1.38, Si84 1.73", "B121": "N112 1.38, Cl124 1.77, Cl122 1.78"}, "bader_charges_e": {"N99": -1.71, "N112": -2.0, "B121": 2.14}, "gap_eV": {"r²SCAN+rVV10": 5.22, "HSE06-D3(BJ)": 5.88}, "band_edges_from_the_vacuum_eV": {"r²SCAN+rVV10": {"highest_filled": -6.14, "lowest_empty": -0.92}, "HSE06-D3(BJ)": {"highest_filled": -6.91, "lowest_empty": -1.03}}, "dipole_e_Å": 0.77}, {"state": "the leaving gas", "is": "a molecule of HCl", "lengths_Å": {"H120–Cl123": 1.28}, "stiff_vibrations_per_cm": [2977], "bonded_neighbours_Å": {"H120": "Cl123 1.28", "Cl123": "H120 1.28"}, "bader_charges_e": {"H120": 0.3, "Cl123": -0.3}, "homo_lumo_gap_eV": {"r²SCAN+rVV10": 7.79, "HSE06-D3(BJ)": 8.31}}]}, "structures": {"about": "Positions in Å of the reacting groups and the atoms that hold them, with the vacuum along +z. The slab is periodic in its plane, so two bonded atoms may be printed a cell apart. The minima and saddles are r²SCAN+rVV10's.", "the path's start": "Si75 8.72 4.28 12.39; Si84 12.53 5.88 12.68; N99 9.05 4.95 13.93; H103 8.80 5.93 14.08; H107 8.83 4.41 14.76; N112 12.10 4.99 14.18; H116 12.34 3.99 14.07; H120 11.05 4.99 14.19; B121 12.59 5.47 15.60; Cl122 14.41 5.14 15.72; Cl123 12.21 7.28 15.74; Cl124 11.65 4.48 16.85", "saddle 1": "Si75 8.75 4.30 12.33; Si84 12.47 5.87 12.73; N99 9.25 4.99 13.90; H103 8.97 5.98 14.04; H107 8.98 4.47 14.73; N112 11.92 4.97 14.10; H116 12.15 3.97 13.98; H120 10.47 4.99 13.97; B121 12.19 5.35 15.55; Cl122 13.97 4.99 16.01; Cl123 11.81 7.17 15.77; Cl124 11.05 4.31 16.64", "saddle 2": "Si75 8.65 4.26 12.28; Si84 12.55 5.83 12.79; N99 8.68 4.99 13.93; H103 8.85 6.01 13.96; H107 7.77 4.86 14.39; N112 12.46 4.90 14.20; H116 12.76 3.94 14.04; H120 9.39 4.49 14.62; B121 12.22 5.16 15.57; Cl122 11.48 6.73 16.02; Cl123 10.32 3.55 15.89; Cl124 13.30 4.40 16.80", "the path's end": "Si75 8.70 4.21 12.26; Si84 12.55 5.84 12.76; N99 8.96 4.78 13.94; H103 9.81 5.35 14.02; H107 8.20 5.35 14.30; N112 12.38 5.04 14.28; H116 12.44 4.02 14.23; H120 9.16 3.86 14.63; B121 12.41 5.60 15.55; Cl122 12.21 7.36 15.75; Cl123 9.62 2.47 15.53; Cl124 12.64 4.63 16.99"}, "run_times": ["search for the step's paths with the learned potential PET-MAD and D3(BJ) (124 atoms): 4,529 s on 16 vCPUs (AMD EPYC).", "first guesses at the step's saddles with the learned potential PET-MAD and D3(BJ) (124 atoms): 660 s on 16 vCPUs (AMD EPYC).", "searches for saddles and their ends with a learned potential, and not DFT, 3 runs (124 atoms): 23 to 440 s each on one shared H100.", "relaxations with a learned potential, and not DFT, 2 runs (122 to 124 atoms): 28 to 35 s each on one shared H100.", "checks of the proposed structures with the learned potential PET-MAD and D3(BJ), 2 runs (124 atoms): 32 to 358 s each on 8 vCPUs (AMD EPYC).", "search for the lowest product with the learned potential PET-MAD and D3(BJ) (124 atoms): 509 s on 16 vCPUs (AMD EPYC).", "single points of a molecule or a capped cluster in HSE06-D3(BJ), ωB97M-V, r²SCAN+rVV10, in a triple-zeta basis, in PySCF, 8 runs (2 to 18 atoms): 8 to 136 s each on 8 vCPUs (AMD EPYC).", "CCSD(T) of a molecule or a capped cluster in a triple-zeta basis, with MP2 in a quadruple-zeta one, in PySCF, 3 runs (2 to 14 atoms): 6 to 44 s each on 8 vCPUs (AMD EPYC, Intel Xeon).", "CCSD(T) of a molecule or a capped cluster in a triple-zeta basis, with MP2 in a quadruple-zeta one, in PySCF, 5 runs (16 to 18 atoms): 174 to 664 s each on 16 vCPUs (AMD EPYC)."]}